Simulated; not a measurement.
{"formula": "Sc6BiP2S3", "space_group": "C2/m", "property": "relaxed structure and formation energy", "method": {"name": "r²SCAN", "program": "dft", "known_error": "On compounds other than oxides and halides in our tests, it missed measured formation enthalpies by 0.06 eV per atom and volumes by 1.6% on average. Its competing phases and elements may have used any of our builds. Put on one zero, their energies agreed within 0.13 meV per atom in nine of ten, but about one magnetic run in fifty ended in another state."}, "notes": ["A learned potential took the relaxation's first steps, and DFT finished it. No distortion of lower symmetry was looked for, except any that an order of spins or orbitals brings, so the crystal may be unstable against one.", "The values with spin–orbit coupling rest on a further run, with no atom moved. All the others leave it out.", "The hull is built from a list of measured and predicted phases of these elements, in the same method. Most of those were relaxed by a learned potential and then loosely by DFT, which in a few left the potential's cell as it was.", "In our tests the cohesive energies of 22 transition metals missed by 0.4 eV per atom on average, and a compound carries its elements' errors in proportion.", "Without spin–orbit coupling, which lowers free atoms of Tl, Pb, Bi and Po, the cohesive energy is too high.", "The states at the Fermi level are averaged over about 0.1 eV.", "A label such as Sc1 counts that element's sites, in the structure's order.", "Our list of phases has no other structure of this formula, so none was compared."], "values": {"formation_energy_eV_per_atom": -1.735, "energy_above_hull_meV_per_atom": 75, "cohesive_energy_eV_per_atom": 5.24, "band_gap_eV": 0.0, "states_at_fermi_level_per_eV_per_atom": 0.38, "unenhanced_sommerfeld_coefficient_mJ_per_K2_per_mol_of_atoms": 0.9, "density_g_per_cm3": 4.49, "volume_Å3_per_atom": 19.63, "magnetic_order": "none", "formation_energy_with_spin_orbit_eV_per_atom": -1.733, "band_gap_with_spin_orbit_eV": 0.0, "states_at_fermi_level_with_spin_orbit_per_eV_per_atom": 0.39, "dimensions_of_bonding": 3, "is_polar": false, "nearest_neighbours_Å": {"Sc–S": 2.56, "Sc–P": 2.61, "Sc–Bi": 2.85}, "neighbours": {"Sc1": "3 P (1 at 2.61 and 2 at 2.64 Å), 3 S (2 at 2.75 and 1 at 2.76 Å) and 11 Sc at 3.62 to 3.84 Å [ScP₃S₃ octahedron]", "Sc2": "3 S (1 at 2.57 and 2 at 2.79 Å), 2 P at 2.63 Å, 1 Bi at 2.87 Å and 7 Sc at 3.62 to 3.79 Å", "Sc3": "3 S (2 at 2.56 and 1 at 2.74 Å), 1 P at 2.64 Å, 2 Bi at 2.85 Å and 9 Sc at 3.43 to 3.91 Å", "Bi": "6 Sc (4 at 2.85 and 2 at 2.87 Å) [octahedron, angles 83 to 97°]", "P": "6 Sc (1 at 2.61, 2 at 2.63 and 3 at 2.64 Å)", "S1": "6 Sc (4 at 2.56 and 2 at 2.76 Å)", "S2": "6 Sc at 2.57 to 2.79 Å"}, "shortest_distances_of_other_pairs_Å": {"Bi–Bi": 3.79}, "lowest_mixture_of_other_formulas": [{"formula": "Sc3PS2", "space_group": "Immm", "share_of_atoms": 0.5, "formation_energy_eV_per_atom": -2.025, "structure_is_from": "Alexandria"}, {"formula": "Sc2PS", "space_group": "R-3m", "share_of_atoms": 0.333, "formation_energy_eV_per_atom": -1.966, "structure_is_by_analogy": true}, {"formula": "ScBi", "space_group": "P6_3/mmc", "share_of_atoms": 0.167, "formation_energy_eV_per_atom": -0.85, "structure_is_from": "our own calculations"}], "energy_above_that_mixture_meV_per_atom": 75}, "structure": {"cell": {"a": 16.592, "b": 3.79, "c": 7.687, "beta": 102.95}, "sites": [["Sc", "4i", 0.171, 0, 0.5782], ["Sc", "4i", 0.177, 0, 0.1046], ["Sc", "4i", 0.4951, 0, 0.7204], ["Bi", "2a", 0, 0, 0], ["P", "4i", 0.3321, 0, 0.6631], ["S", "2c", 0, 0, 0.5], ["S", "4i", 0.3358, 0, 0.167]], "relaxed_in": "r²SCAN", "before_relaxation": {"source": "a calculated one from the Alexandria database", "space_group": "C2/m", "cell": {"a": 16.621, "b": 3.787, "c": 7.706, "beta": 102.97}, "sites": [["Sc", "4i", 0.1712, 0, 0.5783], ["Sc", "4i", 0.1784, 0, 0.1048], ["Sc", "4i", 0.4949, 0, 0.7185], ["Bi", "2a", 0, 0, 0], ["P", "4i", 0.3323, 0, 0.6636], ["S", "2c", 0, 0, 0.5], ["S", "4i", 0.3367, 0, 0.1673]]}}, "notes_on_the_results": {"notes": ["Through its 3 P and 3 S, Sc1 shares edges with 12 Sc, and corners with 6 Sc (Sc–P/S–Sc 173 to 180°). Through its 2 P and 3 S, Sc2 shares edges with 8 Sc, and corners with 9 Sc (Sc–P/S–Sc 96 to 176°). Through its 1 P and 3 S, Sc3 shares edges with 5 Sc, and corners with 10 Sc (Sc–S/P–Sc 96 to 180°). That count leaves out Bi.", "The formation energy is relative to hcp Sc (ferromagnetic in r²SCAN, unlike the real metal; the moments lower that metal by about 40 meV per Sc atom), rhombohedral Bi, black P (measured enthalpies usually start from red P or else from white P, which lies higher) and orthorhombic S₈.", "No lower state came from starting with parallel spins."]}, "run_times": {"relaxation_and_ground_state": ["The learned potential PET-MAD, first guess at the structure, which DFT may not use (12 atoms): 13 s on 4 vCPUs (AMD EPYC).", "r²SCAN single point, 2 runs (12 atoms): 13 s (162 k-points, light settings) and 14 s (36 k-points, spin-polarised) on 4 vCPUs (AMD EPYC).", "r²SCAN single point, 3 runs (12 atoms): from 9 s to 12 s (both of those: 162 k-points, spin-polarised, light settings) on 16 vCPUs, summing to 33 s.", "r²SCAN relaxation, 2 runs (12 atoms): 11 s (160 k-points, 5 steps) and 23 s (450 k-points, 4 steps) on 16 vCPUs (AMD EPYC).", "r²SCAN single point with band energies (12 atoms, 192 k-points, bands at 282 k-points): 13 s on 16 vCPUs (AMD EPYC).", "r²SCAN single point with density of states (12 atoms, 96 k-points, 768-point k-mesh for the density of states): 12 s on 16 vCPUs (AMD EPYC).", "r²SCAN+SOC single point with density of states (12 atoms, 96 k-points, 768-point k-mesh for the density of states): 60 s on 16 vCPUs (Intel Xeon).", "Together these used 43 vCPU-minutes."]}}